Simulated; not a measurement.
{"formula": "Rh3Sn", "space_group": "I4/mmm", "property": "magnetic ordering temperature, exchange couplings and magnons", "method": {"name": "r²SCAN linear response, with a classical Monte Carlo", "program": "The DFT code and UppASD 6.0.2"}, "notes": ["The spins are turned slightly, with all the electrons free to relax, and the energy is mapped on E = −Σ J e·e over pairs of unit vectors, so a positive J favours parallel spins.", "The Curie–Weiss temperature is much rougher than an ordering temperature, and can have the wrong sign where couplings compete.", "A coupling's neighbours are the number of such pairs that an atom of its first site has, on average.", "An element's sites are numbered as they come in the structure.", "The values leave out spin–orbit coupling.", "The remaining notes are on the crystal's structure and ground state.", "The magnetic orders were compared without spin–orbit coupling, which is strong on Rh, and can change which is lowest."], "caution": "Some of these results are doubtful; see the notes after them.", "values": {"curie_temperature_K": 171, "mean_field_temperature_K": 206, "curie_weiss_temperature_K": 206, "model_keeps_the_order": true, "magnon_bandwidth_meV": 152, "spin_wave_stiffness_meV_Å2": 443, "exchange_stiffness_pJ_per_m": 2.6, "mean_spins_with_what_they_induce_μB": {"Rh1": 0.88}, "chief_couplings": [{"pair": "Rh1–Rh1", "distance_Å": 4.0, "neighbours": 4, "J_meV": 4.91}, {"pair": "Rh1–Rh1", "distance_Å": 4.73, "neighbours": 8, "J_meV": 2.85}, {"pair": "Rh1–Rh1", "distance_Å": 5.65, "neighbours": 4, "J_meV": 2.02}, {"pair": "Rh1–Rh1", "distance_Å": 7.37, "neighbours": 16, "J_meV": 0.34}, {"pair": "Rh1–Rh1", "distance_Å": 7.99, "neighbours": 4, "J_meV": -0.32}, {"pair": "Rh1–Rh1", "distance_Å": 9.45, "neighbours": 8, "J_meV": 0.21}]}, "structure": {"cell": {"a": 3.996, "c": 7.579}, "sites": [["Rh", "2a", 0, 0, 0], ["Rh", "4d", 0, 0.5, 0.25], ["Sn", "2b", 0, 0, 0.5]], "relaxed_in": "r²SCAN", "starting_structure": "a calculated one from the Materials Project"}, "ground_state": {"method": "r²SCAN", "program": "dft", "energy_above_hull_meV_per_atom": 21, "magnetic_order": "ferromagnetic"}, "notes_on_the_results": {"notes": ["In this calculation it is a metal. The moment on Rh2 (0.23 μB) counts as induced, and not as a spin. Induced moments are by Hirshfeld's partitioning.", "All of one atom's couplings add up to: Rh1 +53.3 meV. The model fades them out between 12 and 24 Å, and each sum is of the faded ones, though the chief couplings are given whole.", "In the model this order is stable against every small turn, so no spiral, canting or other order lies lower.", "Moments this small change their size as they turn, which the model leaves out, so the temperatures may be wrong by a factor of two or more.", "The magnons are from linear spin-wave theory without anisotropy. Their stiffness is the geometric mean of three principal values that run from 340 to 760 meV Å². The higher magnons would be broadened by the electrons' spin flips. The model holds these small moments at a fixed size, so its magnons may be far off.", "The response is on a k-mesh of 2,025 points, with a smearing of 0.1 eV.", "A metal's distant couplings converge slowly. In our test on 142 metals of up to 16 atoms, by the force theorem, a k-mesh 1.5 times as fine, with the couplings faded out by 36 Å, changed the mean-field temperature by a median 1%. It changed those stiffnesses and magnon speeds that we would give as values by a median 3%, and one in ten by over 14%, and it reversed the order's stability against small turns in 9 of the metals.", "The remaining notes are on the crystal's structure and ground state.", "The crystal lies 21 meV per atom above another structure of this formula, one from our own calculations in space group I4/mmm too but with its atoms arranged differently.", "DFT often gives a metal weak moments that the real one lacks, so this one's may not be real."]}, "run_times": {"this_property": ["r²SCAN single point (4 atoms, 245 k-points, spin-polarised, light settings): 4 s on 4 vCPUs (AMD EPYC).", "r²SCAN single point with exchange couplings (4 atoms, 2,025 k-points, spin-polarised): 6.8 min on 4 vCPUs (Intel Xeon).", "UppASD, classical Heisenberg Monte Carlo temperature scan with the model's ground state and spin waves (1 spin and 479 couplings per cell, supercells of some thousands of spins): 10 min on 2 vCPUs (AMD EPYC).", "Together these used 47 vCPU-minutes."]}}